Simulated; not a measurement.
{"material": "amorphous SiO₂/largely crystalline HfO₂ with an oxide layer of 75% Zr and 25% Y", "family": "dipole layers between amorphous silica and largely crystalline hafnia", "design": {"dopant": "Y", "codopant": "Zr", "share": 75}, "added_cations_1e14_per_cm2": {"Y": 1.81, "Zr": 5.44}, "method": "Learned potentials made this structure. NEP89 quenched the two films, and PET-MAD relaxed them, and then, with every mass set to 25 u, melted the middle of the stack at 5000 K, held it at 3200 K for 4.5 ps, cooled it to 1400 K in 9 ps and then to 100 K, and relaxed it. r²SCAN at 500 eV (PAW, Γ point, dipole correction) then relaxed it for up to 12 steps, towards 0.12 eV/Å. Atoms tagged 0 stayed where the potentials put them, and those tagged 2 moved as one body. The undoped stacks' and crystalline oxides' values were calculated beforehand in the DFT code, with the same PAW files. A threshold shift is the vacuum step of a blank, which is the same stack with a layer of HfO₂, less this stack's.", "check_against_measurements": "This method missed its check: for six elements, differences between mean shifts were 0.32 V off, where 0.25 was allowed and predicting no change gives 0.44. That supports a large change's direction, and not its size. The other quantities are unchecked. Measured with Y alone, in other stacks: −0.14 V for 0.1 nm of its oxide, and −0.22 V for 0.7 nm (Zheng et al., IEEE Transactions on Electron Devices, 2022). No measured shift was compared for Zr.", "limits": "There is no silicon channel, gate metal or fixed charge, and the layer was put at the interface by hand. The potentials have no explicit long-range electrostatics. PET-MAD's energies favour large dipoles more than r²SCAN's do, so it probably exaggerates differences between layers. The slab's free faces can set its gap. The melt's height is fixed by an assumed volume for each oxide, which the added thickness mostly repeats.", "note": "This is one small glass. Its step scatters from glass to glass by 0.6 to 1.2 V, depending on the layer, so only the mean of many is a prediction. A state's shares are as the DFT code divides it among the atoms, and another division would give other shares.", "zero_of_the_shifts": "The blank only adds HfO₂ to HfO₂, which should shift nothing, yet its vacuum step lies 0.26 ± 0.05 V from that of the stack with no layer, for an unknown cause. So the zero of these shifts is unsure by about that much, and those from the blank were mostly more negative than the measured ones. This layer's mean shift is negative from the blank and positive from the stack with no layer, so the calculation doesn't show which way it moves a threshold.", "threshold_shift_of_all_cells_V": {"mean": -0.12, "standard_error": 0.061, "cells": 127, "mean_from_the_stack_with_no_layer": 0.141}, "r2SCAN": {"vacuum_step_hafnia_less_silica_eV": -1.033, "slab_gap_eV": 4.324, "highest_filled_state_shares": {"O": 0.96, "Si": 0.0, "Hf": 0.04, "Y": 0.0, "Zr": 0.0}, "lowest_empty_state_shares": {"O": 0.33, "Si": 0.01, "Hf": 0.06, "Y": 0.01, "Zr": 0.59}, "threshold_shift_V": -0.585, "largest_force_left_eV_per_angstrom": 0.096, "dopants": {"Y": {"effective_coordination_number": 5.41, "oxygen_bond_angstrom": 2.254, "share_of_its_oxygens_on_Si": 0.55, "share_of_its_oxygens_on_Hf": 0.27}, "Zr": {"effective_coordination_number": 4.83, "oxygen_bond_angstrom": 2.067, "share_of_its_oxygens_on_Si": 0.48, "share_of_its_oxygens_on_Hf": 0.4}}, "Si_O_Si_bridges": 41, "oxygens_on_one_Si": 15, "O_O_bonds": 0}, "structure_from_the_learned_potentials": {"cell_angstrom": [10.5, 10.5, 29.0], "elements": "O O O O O O Si Si O Si Si O Si Si O O O Si O O O O O Si O Si O O O O O O Si O O Si Si Si O Si O O O O Si O O O Si O O Si Si Si O Si O O O Si O Si O O O Si O O O Si O O O Hf O Hf O O Hf O O O O O Hf Hf O O O O O O Hf O Hf O O O O Hf O O O O O O Hf Hf Hf Hf O O Hf O O O Hf Hf O O O Hf O O O Hf Hf Hf O Hf O O O Hf Hf O O Hf O O O O O Hf Y O O O O Zr O O Zr O O O O Zr Zr Zr Zr O Y O O O O", "tags": "01001011010111000000111110000110010111011001010100001110001000111111111121122112221212221211211211112221111212112222212221212222212112111211211111111111111111111111111", "positions_angstrom": [[6.141, 8.973, 7.441], [1.159, 4.022, 13.455], [9.391, 1.949, 9.201], [10.166, 5.298, 6.395], [1.276, 7.94, 9.994], [6.963, 2.756, 8.553], [8.338, 3.182, 9.293], [10.275, 8.563, 14.032], [1.742, 6.793, 5.623], [4.204, 8.72, 10.622], [8.683, 5.002, 7.001], [8.816, 0.19, 11.31], [8.94, 4.277, 11.853], [8.027, 7.026, 11.011], [5.403, 3.307, 6.596], [3.148, 7.397, 7.8], [1.824, 9.548, 8.124], [3.17, 6.574, 6.395], [3.683, 3.306, 8.573], [4.172, 9.455, 9.19], [6.933, 6.815, 9.842], [8.866, 3.836, 13.37], [10.394, 4.091, 11.189], [3.411, 2.812, 10.174], [4.342, 7.149, 10.303], [0.199, 6.823, 6.145], [8.494, 9.266, 6.717], [4.538, 7.1, 5.666], [6.724, 8.22, 5.146], [2.669, 1.405, 10.493], [2.288, 0.829, 13.594], [7.877, 6.436, 6.78], [0.592, 8.653, 8.711], [2.527, 3.967, 10.947], [10.077, 9.801, 9.194], [9.027, 0.386, 9.707], [0.378, 7.361, 11.192], [6.15, 8.649, 12.77], [7.638, 0.006, 8.955], [5.045, 5.543, 12.717], [5.621, 7.066, 12.974], [3.407, 5.007, 6.647], [8.854, 4.558, 8.574], [1.192, 6.139, 11.844], [5.357, 8.448, 6.084], [8.22, 5.703, 11.901], [4.016, 9.436, 6.426], [7.803, 1.605, 13.171], [8.147, 7.855, 5.935], [7.968, 3.675, 6.315], [6.979, 1.038, 6.608], [7.304, 10.127, 7.429], [5.116, 6.857, 16.797], [5.493, 6.086, 9.902], [7.612, 8.206, 11.991], [4.506, 4.257, 7.562], [0.11, 7.644, 7.547], [5.345, 5.358, 8.476], [5.794, 4.352, 13.541], [3.329, 9.028, 7.874], [9.567, 7.525, 5.167], [6.842, 2.643, 6.943], [7.92, 3.367, 10.89], [9.499, 10.072, 13.923], [3.059, 9.081, 11.731], [8.337, 0.12, 12.873], [4.767, 2.432, 11.125], [9.426, 7.427, 14.817], [5.436, 5.064, 11.165], [1.34, 4.514, 11.914], [0.005, 8.284, 12.446], [1.295, 8.728, 14.611], [10.415, 3.679, 23.853], [3.388, 9.481, 18.404], [10.389, 7.839, 19.95], [10.413, 10.37, 22.327], [5.163, 9.252, 22.04], [6.841, 5.475, 20.239], [5.22, 6.725, 19.776], [5.163, 6.53, 21.841], [5.164, 4.0, 22.031], [6.911, 3.68, 23.85], [3.968, 6.973, 15.739], [8.663, 9.255, 22.034], [5.282, 1.66, 19.701], [6.913, 5.118, 22.321], [10.416, 6.486, 23.792], [10.411, 1.236, 23.804], [5.095, 3.063, 18.0], [1.662, 9.25, 22.035], [10.395, 5.341, 20.125], [8.591, 5.113, 18.248], [1.662, 7.778, 23.424], [3.313, 0.115, 20.124], [3.418, 4.119, 18.572], [8.664, 4.005, 22.038], [8.877, 7.751, 17.915], [10.322, 1.832, 15.418], [4.81, 5.698, 17.96], [6.829, 9.435, 18.411], [5.171, 1.279, 21.843], [8.663, 6.532, 21.838], [3.41, 8.926, 23.854], [6.934, 0.17, 20.198], [3.511, 7.93, 19.865], [10.447, 4.931, 16.376], [7.14, 3.37, 17.354], [1.663, 2.531, 23.429], [8.615, 6.58, 19.703], [5.162, 7.779, 23.427], [1.708, 8.233, 18.151], [7.081, 2.634, 19.453], [10.415, 5.116, 22.321], [3.414, 6.483, 23.796], [1.668, 6.527, 21.838], [10.411, 8.927, 23.851], [3.413, 10.364, 22.326], [10.464, 9.254, 18.461], [6.912, 6.486, 23.795], [6.914, 8.928, 23.853], [8.664, 1.284, 21.843], [1.685, 1.526, 19.678], [1.665, 3.998, 22.034], [7.043, 9.777, 16.341], [3.414, 3.677, 23.851], [3.414, 5.116, 22.321], [8.662, 7.782, 23.423], [5.165, 2.532, 23.425], [3.416, 1.235, 23.796], [8.731, 1.496, 19.734], [1.659, 1.278, 21.846], [6.928, 7.922, 19.733], [10.22, 9.867, 16.505], [6.913, 10.37, 22.328], [0.064, 4.188, 18.385], [10.474, 0.104, 20.11], [6.865, 1.796, 16.129], [8.664, 2.532, 23.43], [6.648, 6.709, 16.344], [8.975, 2.417, 17.684], [6.918, 1.237, 23.803], [10.411, 2.666, 19.842], [5.062, 1.385, 13.595], [1.701, 6.854, 19.733], [3.179, 7.656, 13.872], [1.689, 0.232, 18.089], [3.721, 10.244, 16.241], [9.488, 7.183, 10.345], [5.473, 9.387, 11.417], [8.62, 6.299, 16.336], [3.499, 5.693, 13.028], [7.977, 4.396, 15.847], [10.195, 3.709, 14.811], [1.772, 2.944, 18.087], [8.608, 10.495, 18.316], [4.851, 9.159, 13.917], [5.209, 0.17, 18.361], [6.203, 2.704, 12.578], [8.747, 0.729, 16.299], [3.508, 0.616, 12.205], [5.462, 0.099, 15.264], [1.748, 5.422, 18.34], [1.585, 0.247, 15.582], [5.112, 8.165, 17.864], [7.036, 9.835, 13.54], [3.528, 5.356, 20.207], [3.465, 2.655, 19.982]]}, "structure_after_r2SCAN": {"cell_angstrom": [10.5, 10.5, 29.0], "elements": "O O O O O O Si Si O Si Si O Si Si O O O Si O O O O O Si O Si O O O O O O Si O O Si Si Si O Si O O O O Si O O O Si O O Si Si Si O Si O O O Si O Si O O O Si O O O Si O O O Hf O Hf O O Hf O O O O O Hf Hf O O O O O O Hf O Hf O O O O Hf O O O O O O Hf Hf Hf Hf O O Hf O O O Hf Hf O O O Hf O O O Hf Hf Hf O Hf O O O Hf Hf O O Hf O O O O O Hf Y O O O O Zr O O Zr O O O O Zr Zr Zr Zr O Y O O O O", "tags": "01001011010111000000111110000110010111011001010100001110001000111111111121122112221212221211211211112221111212112222212221212222212112111211211111111111111111111111111", "positions_angstrom": [[6.141, 8.973, 7.441], [1.315, 4.144, 13.374], [9.391, 1.949, 9.201], [10.166, 5.298, 6.395], [1.381, 7.968, 9.947], [6.963, 2.756, 8.553], [8.348, 3.181, 9.272], [10.511, 8.844, 13.904], [1.742, 6.793, 5.623], [4.294, 8.747, 10.612], [8.683, 5.002, 7.001], [8.861, 0.298, 11.273], [9.09, 4.359, 11.764], [8.127, 7.07, 10.923], [5.403, 3.307, 6.596], [3.148, 7.397, 7.8], [1.824, 9.548, 8.124], [3.17, 6.574, 6.395], [3.683, 3.306, 8.573], [4.172, 9.455, 9.19], [7.054, 6.787, 9.747], [9.034, 3.88, 13.257], [10.534, 4.222, 11.076], [3.496, 2.871, 10.182], [4.477, 7.181, 10.3], [0.199, 6.823, 6.145], [8.494, 9.266, 6.717], [4.538, 7.1, 5.666], [6.724, 8.22, 5.146], [2.796, 1.456, 10.502], [2.505, 1.061, 13.47], [7.877, 6.436, 6.78], [0.592, 8.653, 8.711], [2.656, 4.085, 10.906], [10.077, 9.801, 9.194], [9.038, 0.398, 9.677], [0.48, 7.471, 11.168], [6.277, 8.77, 12.675], [7.638, 0.006, 8.955], [5.166, 5.671, 12.733], [5.722, 7.206, 12.951], [3.407, 5.007, 6.647], [8.854, 4.558, 8.574], [1.267, 6.266, 11.873], [5.357, 8.448, 6.084], [8.34, 5.77, 11.843], [4.016, 9.436, 6.426], [7.901, 1.74, 13.177], [8.147, 7.855, 5.935], [7.968, 3.675, 6.315], [6.979, 1.038, 6.608], [7.304, 10.127, 7.429], [5.453, 7.131, 16.594], [5.598, 6.099, 9.883], [7.679, 8.263, 11.857], [4.506, 4.257, 7.562], [0.11, 7.644, 7.547], [5.345, 5.358, 8.476], [5.903, 4.497, 13.589], [3.329, 9.028, 7.874], [9.567, 7.525, 5.167], [6.842, 2.643, 6.943], [8.017, 3.433, 10.865], [9.682, 10.32, 13.839], [3.186, 9.118, 11.737], [8.466, 0.291, 12.832], [4.888, 2.541, 11.096], [9.698, 7.685, 14.665], [5.593, 5.13, 11.199], [1.461, 4.64, 11.848], [0.129, 8.521, 12.315], [1.534, 9.018, 14.43], [10.789, 4.03, 23.613], [3.746, 9.787, 18.183], [10.747, 8.165, 19.724], [10.787, 10.72, 22.088], [5.538, 9.602, 21.801], [7.206, 5.791, 20.003], [5.589, 7.036, 19.551], [5.537, 6.88, 21.601], [5.538, 4.35, 21.791], [7.285, 4.031, 23.611], [4.21, 7.206, 15.643], [9.037, 9.605, 21.795], [5.614, 1.952, 19.456], [7.287, 5.469, 22.082], [10.79, 6.836, 23.553], [10.785, 1.587, 23.565], [5.419, 3.323, 17.774], [2.036, 9.6, 21.796], [10.773, 5.684, 19.89], [8.939, 5.443, 18.047], [2.036, 8.128, 23.185], [3.708, 0.468, 19.879], [3.776, 4.425, 18.339], [9.038, 4.355, 21.799], [9.145, 8.099, 17.73], [10.624, 2.065, 15.252], [5.236, 5.958, 17.754], [7.213, 9.724, 18.223], [5.545, 1.629, 21.604], [9.037, 6.883, 21.599], [3.784, 9.276, 23.615], [7.293, 0.5, 19.966], [3.88, 8.254, 19.627], [10.768, 5.266, 16.186], [7.458, 3.654, 17.153], [2.037, 2.881, 23.19], [8.966, 6.907, 19.487], [5.537, 8.129, 23.188], [2.054, 8.552, 17.928], [7.416, 2.949, 19.228], [10.789, 5.467, 22.082], [3.788, 6.834, 23.557], [2.042, 6.877, 21.599], [10.786, 9.278, 23.612], [3.787, 10.714, 22.087], [10.813, 9.579, 18.269], [7.286, 6.837, 23.556], [7.288, 9.278, 23.614], [9.038, 1.635, 21.604], [2.039, 1.867, 19.448], [2.039, 4.348, 21.795], [7.395, 10.041, 16.148], [3.788, 4.028, 23.612], [3.788, 5.466, 22.082], [9.036, 8.133, 23.184], [5.539, 2.883, 23.186], [3.79, 1.586, 23.556], [9.089, 1.845, 19.498], [2.033, 1.628, 21.607], [7.275, 8.249, 19.573], [10.536, 10.124, 16.315], [7.288, 10.72, 22.089], [0.43, 4.527, 18.161], [10.831, 0.45, 19.891], [7.188, 2.064, 15.983], [9.038, 2.882, 23.19], [6.95, 7.002, 16.039], [9.315, 2.745, 17.464], [7.292, 1.588, 23.564], [10.771, 3.005, 19.612], [5.263, 1.551, 13.525], [2.071, 7.174, 19.491], [3.343, 7.821, 13.804], [2.028, 0.543, 17.885], [4.013, 10.462, 16.086], [9.605, 7.248, 10.3], [5.581, 9.489, 11.319], [8.916, 6.599, 16.172], [3.617, 5.822, 13.002], [8.324, 4.683, 15.645], [10.358, 3.942, 14.727], [2.122, 3.26, 17.848], [8.962, 10.82, 18.111], [5.009, 9.367, 13.794], [5.582, 0.456, 18.109], [6.353, 2.916, 12.529], [9.053, 0.992, 16.097], [3.747, 0.698, 12.158], [5.762, 0.292, 15.133], [2.122, 5.744, 18.101], [1.877, 0.527, 15.458], [5.5, 8.441, 17.65], [7.218, 9.914, 13.441], [3.892, 5.687, 19.967], [3.81, 2.993, 19.761]]}, "run_times": ["melt and quench of 2 cells with the learned potential PET-MAD, 64 runs (167 atoms): 2,131 to 6,857 s each on 4 vCPUs (AMD EPYC, Intel Xeon).", "r²SCAN relaxation, 127 runs (167 atoms): 118 to 1,053 s each on 16 vCPUs (AMD EPYC, Intel Xeon).", "HSE06 single point, 4 runs (167 atoms): 379 to 1,100 s each on 16 vCPUs (AMD EPYC)."]}